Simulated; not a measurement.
{"formula": "CuPtO2", "space_group": "Pmna", "property": "magnetic ordering temperature, exchange couplings and magnons", "method": {"name": "r²SCAN+U (U = 3 eV on Cu) fit to collinear orders' energies, with a classical Monte Carlo", "program": "The DFT code and UppASD 6.0.2", "known_error": "Our tests had too few crystals with such spins to give its error."}, "notes": ["The couplings are from the energies of collinear orders, with the relaxed crystal held. 25 runs were made, in cells of up to 32 atoms. The k-meshes have 48 to 200 points.", "The magnons are from linear spin-wave theory without anisotropy.", "Without a U, this fit gave KCuF₃ five times its measured temperature, so with spins on Cu its temperatures may be far too high.", "The Curie–Weiss temperature is much rougher than an ordering temperature, and can have the wrong sign where couplings compete.", "A coupling's neighbours are the number of such pairs that an atom of its first site has, on average.", "With the same couplings, quantum spins S would have mean-field and Curie–Weiss temperatures (S + 1)/S times as large as these classical ones.", "With a U the couplings and magnons may still be too strong. Classical spins order too low, which can hide that in the temperature.", "The values leave out spin–orbit coupling.", "The remaining notes are on the crystal's structure and ground state.", "In our tests on ten oxides and oxychlorides of divalent Cu, the gap in r²SCAN with a U missed measured ones by 0.4 eV on average, and was from 1.0 too narrow to 0.4 too wide.", "With spin–orbit coupling a gap in r²SCAN+U is usually too narrow, so it needn't be nearer the real one than the gap without.", "r²SCAN+U can choose the wrong magnetic order, or give one to a crystal that really has none.", "Where Cu is beyond divalent, the gap and the moments can be false: r²SCAN with a U gave both to LaCuO₃, whose films are paramagnetic metals (Wang et al., arXiv:2504.07369, 2025)."], "caution": "Some of these results are doubtful; see the notes after them.", "values": {"neel_temperature_K": 62, "mean_field_temperature_K": 85, "curie_weiss_temperature_K": -85, "model_keeps_the_order": true, "magnon_bandwidth_meV": 44, "fastest_magnon_speed_km_per_s": 16, "mean_spins_with_what_they_induce_μB": {"Cu": 1.0}, "chief_couplings": [{"pair": "Cu–Cu", "distance_Å": 3.38, "neighbours": 4, "spins": "opposed", "J_meV": -4.3}, {"pair": "Cu–Cu", "distance_Å": 4.23, "neighbours": 2, "spins": "opposed", "J_meV": -1.56}, {"pair": "Cu–Cu", "distance_Å": 6.0, "neighbours": 2, "spins": "opposed", "J_meV": -0.86}]}, "structure": {"cell": {"a": 5.246, "b": 4.231, "c": 4.26}, "sites": [["Cu", "2a", 0, 0, 0], ["Pt", "2c", 0.5, 0.5, 0], ["O", "4g", 0.25, 0.238, 0.25]], "relaxed_in": "r²SCAN+U (U = 3 eV on Cu)", "starting_structure": "a calculated one from the Materials Project"}, "ground_state": {"method": "r²SCAN+U", "program": "dft", "energy_above_hull_meV_per_atom": 0, "magnetic_order": "antiferromagnetic"}, "notes_on_the_results": {"notes": ["They are fitted to E = −Σ J e·e over pairs of unit vectors, so a positive J favours parallel spins. There are 7 couplings, out to 6.0 Å, which take in those of longer bonds. Of the couplings, 4 are too small to tell from none, and taken as none. The fit misses the energies by 0.49 meV per spin, where those energies span 23 meV per spin. So large a misfit could hide weak couplings that matter, so the results are rough.", "All of one atom's couplings add up to: Cu +22.1 meV. In such a sum each counts as positive where it favours this order. In the model, parallel spins lie 22 meV per spin above this order, with the structure held.", "In the model this order is stable against every small turn, so no spiral, canting or other order lies lower."]}, "run_times": {"this_property": ["r²SCAN+U single point, 15 runs (spin-polarised): from 11 s (8 atoms, 200 k-points) to 53 s (16 atoms, 108 k-points) on 4 vCPUs (AMD EPYC), summing to 7.1 min.", "r²SCAN+U single point, 10 runs (spin-polarised): from 11 s (16 atoms, 5×5×5 k-mesh) to 42 s (32 atoms, 48 k-points) on 16 vCPUs (AMD EPYC), summing to 4.2 min.", "UppASD, classical Heisenberg Monte Carlo temperature scan with the model's ground state and spin waves (4 spins and 16 couplings per cell, supercells of some thousands of spins): 18 s on 16 vCPUs (AMD EPYC).", "Together these used 1.7 vCPU-hours."]}}